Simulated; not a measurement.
{"series": "Monolayers with N on the site of an anion beside a vacancy on the site of an anion in the same plane of atoms", "what_changes": "the host", "about": "These values are gathered from the members' own records, and the series may have further members that aren't given here. A pair of members is compared in the methods that have both. The methods disagree on it if two put it in opposite orders, each by more than any stated margin, and it's otherwise too close to tell if one is within that margin. Signs are counted likewise. A percentage is null where the mean size is within the margin. Agreement between methods doesn't show that they're right.", "quantities": [{"quantity": "the neutral defect's formation energy, with every element from its own phase, in eV", "methods_and_checks": ["Plane-wave DFT, of single defects or pairs in free-standing monolayers, in cells of 72 to 252 sites at Γ, with no spin–orbit coupling. Each charge's lowest shape and spin was searched for, and charged cells are corrected to a lone defect. HSE06, r²SCAN+rVV10 and rev-vdW-DF2 are relaxed on their own lattices. The screened hybrid, whose exact exchange follows the sheet's screening, is a single point on HSE06's structure. X_Y is X on a site of Y, v a vacancy, ad an adatom and i an interstitial. The levels missed their lab check, by about 15% of the gap against 12 that were measured on substrates, and ordered those no better than chance. HSE06's type of doping was right in 24 of 26 cases. No formation energy was checked against a measurement."], "members": [{"member": "N_S–v_S in MoS₂", "HSE06": 5.07, "r²SCAN+rVV10": 4.75, "rev-vdW-DF2": 4.57}, {"member": "N_S–v_S in WS₂", "HSE06": 5.07, "r²SCAN+rVV10": 4.72, "rev-vdW-DF2": 4.51}, {"member": "N_Se–v_Se in WSe₂", "HSE06": 4.48, "r²SCAN+rVV10": 4.0, "rev-vdW-DF2": 3.67}, {"member": "N_Se–v_Se in MoSe₂", "HSE06": 4.65, "r²SCAN+rVV10": 4.23, "rev-vdW-DF2": 3.91}, {"member": "N_Te–v_Te in MoTe₂", "HSE06": 3.75, "r²SCAN+rVV10": 3.27, "rev-vdW-DF2": 2.99}, {"member": "N_Se–v_Se in InSe", "HSE06": 5.79, "r²SCAN+rVV10": 5.3, "rev-vdW-DF2": 4.71}, {"member": "N_S–v_S in HfS₂", "note": "A carrier spreads over the cell, so this value depends on the cell's size. In r²SCAN+rVV10 it moves by +0.17 eV from Γ to the zone's boundary.", "HSE06": 4.12, "r²SCAN+rVV10": 3.93, "rev-vdW-DF2": 3.42}, {"member": "N_Se–v_Se in PtSe₂", "note": "The defect overlaps its images, so this value depends on the cell's size. In r²SCAN+rVV10 it moves by +0.18 eV from Γ to the zone's boundary.", "HSE06": 5.76, "r²SCAN+rVV10": 5.29, "rev-vdW-DF2": 4.95}, {"member": "N_S–v_S in SnS₂", "HSE06": 4.25, "r²SCAN+rVV10": 4.17, "rev-vdW-DF2": 3.75}], "agreement": {"margin": 0.1, "all methods": {"on_each_member's_sign": {"agree": 9, "disagree": 0}, "on_each_pair's_order": {"agree": 31, "disagree": 1, "too_close_to_tell": 4}}, "r²SCAN+rVV10 against HSE06": {"on_each_member's_sign": {"agree": 9, "disagree": 0}, "on_each_pair's_order": {"agree": 31, "disagree": 1, "too_close_to_tell": 4}, "mean_difference": -0.364, "mean_absolute_difference_as_percent_of_the_mean_size": 7.6, "mean_absolute_difference_in_changes_between_members_as_percent_of_their_mean_size": 19.3}, "rev-vdW-DF2 against HSE06": {"on_each_member's_sign": {"agree": 9, "disagree": 0}, "on_each_pair's_order": {"agree": 33, "disagree": 0, "too_close_to_tell": 3}, "mean_difference": -0.718, "mean_absolute_difference_as_percent_of_the_mean_size": 15.0, "mean_absolute_difference_in_changes_between_members_as_percent_of_their_mean_size": 24.9}}}, {"quantity": "the (+1/0) level, in eV above the middle of each method's own gap", "methods_and_checks": ["Plane-wave DFT, of single defects or pairs in free-standing monolayers, in cells of 72 to 252 sites at Γ, with no spin–orbit coupling. Each charge's lowest shape and spin was searched for, and charged cells are corrected to a lone defect. HSE06, r²SCAN+rVV10 and rev-vdW-DF2 are relaxed on their own lattices. The screened hybrid, whose exact exchange follows the sheet's screening, is a single point on HSE06's structure. X_Y is X on a site of Y, v a vacancy, ad an adatom and i an interstitial. The levels missed their lab check, by about 15% of the gap against 12 that were measured on substrates, and ordered those no better than chance. HSE06's type of doping was right in 24 of 26 cases. No formation energy was checked against a measurement."], "members": [{"member": "N_S–v_S in MoS₂", "note": "HSE06's gap is 2.22 eV.", "HSE06": -1.12, "screened hybrid": -1.09, "r²SCAN+rVV10": -0.98, "rev-vdW-DF2": -0.97}, {"member": "N_S–v_S in WS₂", "note": "HSE06's gap is 2.36 eV.", "HSE06": -1.27, "screened hybrid": -1.23, "r²SCAN+rVV10": -1.12, "rev-vdW-DF2": -1.12}, {"member": "N_Se–v_Se in WSe₂", "note": "HSE06's gap is 2.08 eV.", "HSE06": -1.21, "screened hybrid": -1.17, "r²SCAN+rVV10": -1.09, "rev-vdW-DF2": -1.05}, {"member": "N_Se–v_Se in MoSe₂", "note": "HSE06's gap is 1.98 eV.", "HSE06": -1.09, "screened hybrid": -1.05, "r²SCAN+rVV10": -0.96, "rev-vdW-DF2": -0.94}, {"member": "N_Te–v_Te in MoTe₂", "note": "HSE06's gap is 1.57 eV. At the charge +1, r²SCAN+rVV10 has another shape or spin than HSE06, and rev-vdW-DF2 starts from that.", "HSE06": -0.83, "screened hybrid": -0.84, "r²SCAN+rVV10": -0.77, "rev-vdW-DF2": -0.71}, {"member": "N_Se–v_Se in InSe", "note": "HSE06's gap is 2.27 eV.", "HSE06": -0.29, "screened hybrid": -0.36, "r²SCAN+rVV10": -0.63, "rev-vdW-DF2": -0.43}, {"member": "N_S–v_S in HfS₂", "note": "HSE06's gap is 2.18 eV. A carrier spreads over the cell, so this is a shallow, band-like level whose depth is mostly set by the cell's size, above all in the screened hybrid. In r²SCAN+rVV10 it moves by +0.08 eV from Γ to the zone's boundary.", "HSE06": 0.84, "screened hybrid": 0.87, "r²SCAN+rVV10": 0.61, "rev-vdW-DF2": 0.41}, {"member": "N_Se–v_Se in PtSe₂", "note": "HSE06's gap is 1.98 eV.", "HSE06": -0.63, "screened hybrid": -0.62, "r²SCAN+rVV10": -0.68, "rev-vdW-DF2": -0.57}, {"member": "N_S–v_S in SnS₂", "note": "HSE06's gap is 2.52 eV.", "HSE06": 0.5, "screened hybrid": 0.44, "r²SCAN+rVV10": 0.34, "rev-vdW-DF2": 0.29}], "agreement": {"margin": 0.1, "all methods": {"on_each_member's_sign": {"agree": 9, "disagree": 0}, "on_each_pair's_order": {"agree": 31, "disagree": 0, "too_close_to_tell": 5}}, "screened hybrid against HSE06": {"on_each_member's_sign": {"agree": 9, "disagree": 0}, "on_each_pair's_order": {"agree": 33, "disagree": 0, "too_close_to_tell": 3}, "mean_difference": 0.00556, "mean_absolute_difference_as_percent_of_the_mean_size": 4.2, "mean_absolute_difference_in_changes_between_members_as_percent_of_their_mean_size": 5.5}, "r²SCAN+rVV10 against HSE06": {"on_each_member's_sign": {"agree": 9, "disagree": 0}, "on_each_pair's_order": {"agree": 31, "disagree": 0, "too_close_to_tell": 5}, "mean_difference": -0.02, "mean_absolute_difference_as_percent_of_the_mean_size": 17.7, "mean_absolute_difference_in_changes_between_members_as_percent_of_their_mean_size": 24.3}, "rev-vdW-DF2 against HSE06": {"on_each_member's_sign": {"agree": 9, "disagree": 0}, "on_each_pair's_order": {"agree": 33, "disagree": 0, "too_close_to_tell": 3}, "mean_difference": 0.00111, "mean_absolute_difference_as_percent_of_the_mean_size": 20.2, "mean_absolute_difference_in_changes_between_members_as_percent_of_their_mean_size": 26.2}}}, {"quantity": "the (0/-1) level, in eV above the middle of each method's own gap", "methods_and_checks": ["Plane-wave DFT, of single defects or pairs in free-standing monolayers, in cells of 72 to 252 sites at Γ, with no spin–orbit coupling. Each charge's lowest shape and spin was searched for, and charged cells are corrected to a lone defect. HSE06, r²SCAN+rVV10 and rev-vdW-DF2 are relaxed on their own lattices. The screened hybrid, whose exact exchange follows the sheet's screening, is a single point on HSE06's structure. X_Y is X on a site of Y, v a vacancy, ad an adatom and i an interstitial. The levels missed their lab check, by about 15% of the gap against 12 that were measured on substrates, and ordered those no better than chance. HSE06's type of doping was right in 24 of 26 cases. No formation energy was checked against a measurement."], "members": [{"member": "N_S–v_S in MoS₂", "note": "HSE06's gap is 2.22 eV.", "HSE06": -0.1, "screened hybrid": -0.09, "r²SCAN+rVV10": -0.06, "rev-vdW-DF2": -0.09}, {"member": "N_S–v_S in WS₂", "note": "HSE06's gap is 2.36 eV.", "HSE06": -0.26, "screened hybrid": -0.23, "r²SCAN+rVV10": -0.18, "rev-vdW-DF2": -0.2}, {"member": "N_Se–v_Se in WSe₂", "note": "HSE06's gap is 2.08 eV.", "HSE06": -0.3, "screened hybrid": -0.27, "r²SCAN+rVV10": -0.23, "rev-vdW-DF2": -0.23}, {"member": "N_Se–v_Se in MoSe₂", "note": "HSE06's gap is 1.98 eV.", "HSE06": -0.15, "screened hybrid": -0.14, "r²SCAN+rVV10": -0.1, "rev-vdW-DF2": -0.13}, {"member": "N_Te–v_Te in MoTe₂", "note": "HSE06's gap is 1.57 eV.", "HSE06": -0.09, "screened hybrid": -0.08, "r²SCAN+rVV10": -0.07, "rev-vdW-DF2": -0.08}, {"member": "N_Se–v_Se in InSe", "note": "HSE06's gap is 2.27 eV.", "HSE06": 0.05, "screened hybrid": 0.04, "r²SCAN+rVV10": 0.0, "rev-vdW-DF2": 0.16}, {"member": "N_S–v_S in HfS₂", "note": "HSE06's gap is 2.18 eV. A carrier spreads over the cell at one of the two charges, so this value depends on the cell's size.", "HSE06": 1.56, "screened hybrid": 1.48}, {"member": "N_Se–v_Se in PtSe₂", "note": "HSE06's gap is 1.98 eV. At the charge -1, r²SCAN+rVV10 has another shape or spin than HSE06, and rev-vdW-DF2 starts from that.", "HSE06": 0.44, "screened hybrid": 0.52, "r²SCAN+rVV10": 0.64, "rev-vdW-DF2": 0.65}, {"member": "N_S–v_S in SnS₂", "note": "HSE06's gap is 2.52 eV.", "HSE06": 0.75, "screened hybrid": 0.78, "r²SCAN+rVV10": 0.72, "rev-vdW-DF2": 0.59}], "agreement": {"margin": 0.1, "all methods": {"on_each_member's_sign": {"agree": 5, "disagree": 0, "too_close_to_tell": 4}, "on_each_pair's_order": {"agree": 26, "disagree": 0, "too_close_to_tell": 10}}, "screened hybrid against HSE06": {"on_each_member's_sign": {"agree": 6, "disagree": 0, "too_close_to_tell": 3}, "on_each_pair's_order": {"agree": 31, "disagree": 0, "too_close_to_tell": 5}, "mean_difference": 0.0122, "mean_absolute_difference_as_percent_of_the_mean_size": 7.8, "mean_absolute_difference_in_changes_between_members_as_percent_of_their_mean_size": 6.9}, "r²SCAN+rVV10 against HSE06": {"on_each_member's_sign": {"agree": 4, "disagree": 0, "too_close_to_tell": 4}, "on_each_pair's_order": {"agree": 19, "disagree": 0, "too_close_to_tell": 9}, "mean_difference": 0.0475, "mean_absolute_difference_as_percent_of_the_mean_size": 25.2, "mean_absolute_difference_in_changes_between_members_as_percent_of_their_mean_size": 21.5}, "rev-vdW-DF2 against HSE06": {"on_each_member's_sign": {"agree": 5, "disagree": 0, "too_close_to_tell": 3}, "on_each_pair's_order": {"agree": 21, "disagree": 0, "too_close_to_tell": 7}, "mean_difference": 0.0412, "mean_absolute_difference_as_percent_of_the_mean_size": 30.4, "mean_absolute_difference_in_changes_between_members_as_percent_of_their_mean_size": 28.9}}}]}